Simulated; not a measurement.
{"material": "amorphous B₂Si₂O₇ on monolayer MoS₂", "family": "amorphous insulators on monolayer channels", "design": {"channel": "MoS2", "host": "B", "guest": "Si", "share": 0.5, "nitrogen": 0}, "what": "one periodic stack of amorphous B₂Si₂O₇ and monolayer MoS₂, with two interfaces", "formula": "Mo12B24H8O88S24Si24", "method": "A stack is periodic, with one perfect trigonal prismatic sheet of 12 formula units between the two faces of a film of the insulator. The film was melted and quenched alone by the learned potential PET-MAD, with every mass set to 25 u, and four hydrogens on each face, which extra anions balance (two H₂O in an oxide). Restraints kept it within 21 Å, the anions apart, and each hydrogen on an anion near its face. That potential, with D3's dispersion, laid the sheet on the film and set the stack's height. Then r²SCAN+rVV10 relaxed its atoms for up to about eight steps at Γ, and r²SCAN at one other k-point lined up the sheet and the film's middle by the potentials at their atoms. The insulator's edges are medians over 6 cells of the glass alone, which PET-MAD quenched and r²SCAN relaxed. They are from PBE0 with 1/ε∞ of exact exchange, in one snapshot of PET-MAD's zero-point and 300 K vibrations. The sheet is cut from the 2H crystal, as r²SCAN+rVV10 relaxes that. Its edges are the free sheet's in HSE06, each moved as spin–orbit coupling moves r²SCAN's. The code is our DFT code, but for the crystal, the spin–orbit shifts and the glass's ε∞, which are VASP's.", "check_against_measurements": {"summary": "This method failed its check, against 20 barriers for holes by photoemission on MoS₂ and WS₂ of one or more layers. A change of insulator was 1.31 eV off (root mean square), where 0.5 was allowed and predicting no change gives 1.28. The values were 1.0 eV off, and the worst, one each of TiO₂ and ZnO, 2.5 eV. Three changes of channel on silica were 0.95 eV off, against 0.57. Six conduction edges by internal photoemission were from 0.4 eV too low to 1.4 eV too high. These figures are from before hydrogen was tethered to the anions in the melt. The channel's gap, which the barrier for electrons subtracts, is unchecked, as are the density, the permittivity and the bonds.", "properties": {}}, "caveats": ["The barriers rest on the dipoles of the film's faces, which the potential and the assumed amount of hydrogen set, and the standard errors leave that out. The potential feels no long-range field, and nothing keeps a film unpolarised. So a stack's barriers are for the film's middle, between faces whose own can differ by 2 eV. An insulator that is grown on a sheet may meet it quite differently, and its screening of the sheet's gap isn't included.", "A stack has a gap if r²SCAN gives it over 0.3 eV at its one k-point. The others are averaged in, and the mean is unsound if they are the majority.", "By our own rule, a cell is partly crystallised if its cations' strongest Bragg peak is over half a perfect crystal's. Glassy ones have 0.15 to 0.4 of it, and some lie between.", "The hybrid's gaps of these glasses can miss those of real films by about 2 eV either way. Silica's is 9.9 eV against a measured 8.9 (Afanas'ev and Stesmans, 2000).", "The quick quench leaves defects in some films, such as molecules of water, or silicon with under four anions."], "against_photoemission": "This very pair wasn't compared. In the check's SiO₂ on monolayer MoS₂, the insulator's conduction edge over the channel's valence edge is 1.41 eV above one group's measured value. In the check's SiO₂ on multilayer MoS₂, the insulator's conduction edge over the channel's valence edge is 0.97 eV above one group's measured value. This design may miss by another amount.", "this_stack": {"electron_barrier_ev": 4.032, "hole_barrier_ev": 4.308, "r2scan_gap_at_one_k_point_ev": 1.144}, "mean_of_all_stacks": {"electron_barrier_ev": 3.358, "hole_barrier_ev": 4.98, "percent_with_a_gap": 100.0}, "partly_crystallised": false, "strongest_bragg_peak_of_the_cations": 0.285, "closest_pair_across_without_hydrogen": {"atoms": "S–O", "angstrom": 1.95}, "hydrogens_on_no_anion": 0, "oxygens_with_two_or_more_hydrogens": 0, "silicons_with_under_four_anions": 2, "quench_ps": 14.4, "structure_from_learned_potential": {"lattice_angstrom": [[11.0, 0.0, 0.0], [-5.5, 9.526, 0.0], [0.0, 0.0, 26.867]], "sites_fractional": [["Mo", 0.1478, 0.6596, 0.0606], ["S", 0.8149, 0.3258, 0.0028], ["S", 0.8149, 0.327, 0.1184], ["Mo", 0.3147, 0.9937, 0.0608], ["S", 0.9815, 0.6601, 0.0027], ["S", 0.9796, 0.6579, 0.118], ["Mo", 0.1483, 0.1603, 0.0609], ["S", 0.8147, 0.8265, 0.0035], ["S", 0.8149, 0.826, 0.1193], ["Mo", 0.3146, 0.4928, 0.0609], ["S", 0.9813, 0.1592, 0.0035], ["S", 0.9827, 0.1613, 0.1188], ["Mo", 0.4813, 0.8264, 0.0609], ["S", 0.1482, 0.493, 0.0028], ["S", 0.1464, 0.4922, 0.1182], ["Mo", 0.481, 0.3267, 0.0612], ["S", 0.1478, 0.9934, 0.003], ["S", 0.1474, 0.9934, 0.1185], ["Mo", 0.6477, 0.66, 0.0614], ["S", 0.3148, 0.3264, 0.0031], ["S", 0.3145, 0.3267, 0.119], ["Mo", 0.8156, 0.9931, 0.0616], ["S", 0.4819, 0.6601, 0.0031], ["S", 0.4809, 0.6601, 0.119], ["Mo", 0.6484, 0.1601, 0.0609], ["S", 0.3149, 0.8271, 0.0031], ["S", 0.3145, 0.8275, 0.1184], ["Mo", 0.8134, 0.4924, 0.0604], ["S", 0.4818, 0.1607, 0.0031], ["S", 0.4819, 0.1605, 0.1188], ["Mo", 0.9809, 0.8261, 0.0609], ["S", 0.6458, 0.4937, 0.0037], ["S", 0.648, 0.4933, 0.1189], ["Mo", 0.9813, 0.3259, 0.0607], ["S", 0.6495, 0.9933, 0.0035], ["S", 0.6479, 0.9935, 0.119], ["O", 0.8472, 0.9329, 0.3206], ["O", 0.9105, 0.6605, 0.8364], ["O", 0.5755, 0.4858, 0.3777], ["O", 0.2051, 0.2881, 0.712], ["O", 0.7639, 0.9695, 0.6235], ["O", 0.9755, 0.9237, 0.8215], ["Si", 0.3325, 0.2198, 0.8033], ["B", 0.1751, 0.7767, 0.6472], ["O", 0.8771, 0.3997, 0.3342], ["O", 0.1862, 0.431, 0.8776], ["B", 0.2179, 0.8599, 0.3482], ["O", 0.1417, 0.8119, 0.5305], ["O", 0.0223, 0.1553, 0.8862], ["O", 0.1031, 0.7377, 0.6911], ["B", 0.9748, 0.9257, 0.6419], ["O", 0.3013, 0.6503, 0.5373], ["Si", 0.5178, 0.3673, 0.4211], ["O", 0.7232, 0.7728, 0.8885], ["O", 0.7793, 0.3178, 0.667], ["O", 0.7492, 0.0383, 0.4641], ["O", 0.7936, 0.6153, 0.2478], ["O", 0.4791, 0.7379, 0.6125], ["O", 0.8041, 0.3731, 0.8275], ["O", 0.9841, 0.2184, 0.4764], ["O", 0.3468, 0.6709, 0.2564], ["O", 0.1957, 0.8977, 0.6244], ["B", 0.7225, 0.2656, 0.6208], ["O", 0.8929, 0.0955, 0.5515], ["Si", 0.0075, 0.7996, 0.8052], ["Si", 0.045, 0.1574, 0.7072], ["O", 0.4826, 0.3506, 0.789], ["O", 0.0321, 0.5453, 0.8813], ["B", 0.2335, 0.5419, 0.2482], ["O", 0.6207, 0.4241, 0.4699], ["Si", 0.522, 0.5178, 0.3254], ["O", 0.9372, 0.8004, 0.6633], ["O", 0.2415, 0.8782, 0.2986], ["O", 0.3118, 0.5241, 0.4569], ["Si", 0.9603, 0.3807, 0.381], ["Si", 0.3518, 0.747, 0.5863], ["Si", 0.6094, 0.9224, 0.4357], ["O", 0.2256, 0.6971, 0.6272], ["O", 0.5047, 0.7978, 0.4727], ["O", 0.7364, 0.3773, 0.2643], ["O", 0.1053, 0.3914, 0.3614], ["B", 0.5866, 0.4781, 0.5103], ["Si", 0.8804, 0.5154, 0.8618], ["O", 0.6121, 0.9369, 0.3062], ["Si", 0.8091, 0.2223, 0.7066], ["O", 0.0234, 0.7497, 0.4533], ["Si", 0.4644, 0.0725, 0.38], ["O", 0.772, 0.4952, 0.9061], ["Si", 0.2575, 0.9312, 0.5677], ["O", 0.7154, 0.5147, 0.6383], ["O", 0.2448, 0.7167, 0.4475], ["O", 0.7565, 0.1825, 0.2911], ["B", 0.6536, 0.563, 0.6698], ["O", 0.991, 0.2917, 0.8101], ["O", 0.2098, 0.5999, 0.803], ["O", 0.0574, 0.951, 0.2704], ["O", 0.5299, 0.0002, 0.4141], ["O", 0.3542, 0.5108, 0.6513], ["O", 0.0985, 0.1814, 0.3126], ["O", 0.5747, 0.4541, 0.2815], ["O", 0.9581, 0.7672, 0.7483], ["O", 0.0923, 0.7762, 0.2167], ["O", 0.2956, 0.9696, 0.38], ["O", 0.9954, 0.5062, 0.4197], ["B", 0.4425, 0.8017, 0.8763], ["Si", 0.1842, 0.5731, 0.8626], ["O", 0.9385, 0.9304, 0.5931], ["O", 0.9587, 0.2343, 0.6904], ["B", 0.7058, 0.4848, 0.265], ["B", 0.2575, 0.0062, 0.8095], ["O", 0.9912, 0.4969, 0.7612], ["B", 0.0013, 0.7702, 0.7011], ["O", 0.6038, 0.6477, 0.6534], ["B", 0.1647, 0.077, 0.5234], ["B", 0.0818, 0.8426, 0.4914], ["Si", 0.1803, 0.3499, 0.3184], ["O", 0.5029, 0.9305, 0.8983], ["O", 0.3496, 0.4308, 0.3251], ["O", 0.2422, 0.6281, 0.2098], ["O", 0.9683, 0.0663, 0.7568], ["Si", 0.8869, 0.3398, 0.7837], ["Si", 0.0951, 0.6744, 0.4227], ["O", 0.3919, 0.9069, 0.5694], ["Si", 0.3422, 0.6741, 0.4791], ["Si", 0.9788, 0.0359, 0.2853], ["O", 0.3076, 0.7083, 0.8904], ["Si", 0.1038, 0.2835, 0.8476], ["O", 0.7589, 0.9053, 0.7999], ["O", 0.2229, 0.2703, 0.8169], ["O", 0.6594, 0.8557, 0.3923], ["B", 0.4787, 0.6312, 0.6388], ["O", 0.175, 0.8645, 0.8158], ["O", 0.0467, 0.0509, 0.6669], ["Si", 0.1744, 0.9151, 0.2518], ["O", 0.5915, 0.6863, 0.3177], ["O", 0.4745, 0.5013, 0.5078], ["Si", 0.6567, 0.7671, 0.8341], ["O", 0.0845, 0.9688, 0.4907], ["O", 0.414, 0.5226, 0.7465], ["O", 0.2629, 0.0792, 0.7661], ["B", 0.6339, 0.0704, 0.3068], ["O", 0.6453, 0.5237, 0.7187], ["O", 0.3668, 0.3467, 0.4392], ["B", 0.7084, 0.048, 0.6402], ["O", 0.9139, 0.0706, 0.237], ["Si", 0.2881, 0.4586, 0.7063], ["B", 0.8997, 0.9654, 0.7914], ["O", 0.6859, 0.131, 0.6079], ["O", 0.5015, 0.2227, 0.402], ["O", 0.7048, 0.3429, 0.5848], ["O", 0.6938, 0.0598, 0.6911], ["B", 0.8616, 0.1626, 0.4498], ["O", 0.531, 0.0965, 0.3246], ["O", 0.8571, 0.2307, 0.4076], ["O", 0.1336, 0.1807, 0.5294], ["B", 0.8643, 0.9998, 0.5879], ["B", 0.7887, 0.3206, 0.2968], ["O", 0.3315, 0.1072, 0.8457], ["O", 0.5107, 0.7665, 0.8416], ["O", 0.1205, 0.7318, 0.3657], ["O", 0.1567, 0.4122, 0.2647], ["O", 0.1895, 0.5239, 0.7189], ["B", 0.0026, 0.1623, 0.5191], ["Si", 0.6799, 0.852, 0.3328], ["O", 0.3016, 0.0449, 0.2216], ["O", 0.6623, 0.5192, 0.5531], ["B", 0.6953, 0.4609, 0.5916], ["O", 0.2751, 0.0797, 0.5494], ["B", 0.1328, 0.5438, 0.7606], ["B", 0.38, 0.4543, 0.4688], ["O", 0.6295, 0.6254, 0.8062], ["Si", 0.5445, 0.5072, 0.7649], ["H", 0.3839, 0.1036, 0.2411], ["H", 0.9753, 0.1285, 0.2108], ["H", 0.8876, 0.6389, 0.2379], ["H", 0.1436, 0.7267, 0.2114], ["H", 0.5982, 0.9914, 0.8879], ["H", 0.0158, 0.0663, 0.879], ["H", 0.745, 0.7002, 0.8963], ["H", 0.7024, 0.4012, 0.9151]]}, "structure_after_r2scan": {"lattice_angstrom": [[11.0, 0.0, 0.0], [-5.5, 9.526, 0.0], [0.0, 0.0, 26.867]], "sites_fractional": [["Mo", 0.1108, 0.6691, 0.0702], ["S", 0.7756, 0.3342, 0.0105], ["S", 0.7753, 0.335, 0.1267], ["Mo", 0.2761, 0.0016, 0.0691], ["S", 0.9452, 0.6696, 0.0112], ["S", 0.9398, 0.6674, 0.1265], ["Mo", 0.1099, 0.1687, 0.0689], ["S", 0.7768, 0.8359, 0.0109], ["S", 0.7761, 0.8347, 0.1272], ["Mo", 0.278, 0.5022, 0.0695], ["S", 0.943, 0.1684, 0.0107], ["S", 0.9432, 0.1685, 0.1268], ["Mo", 0.4436, 0.835, 0.0689], ["S", 0.1112, 0.503, 0.0114], ["S", 0.1115, 0.5008, 0.1265], ["Mo", 0.443, 0.3351, 0.0688], ["S", 0.1097, 0.0018, 0.0107], ["S", 0.1086, 0.0017, 0.127], ["Mo", 0.6103, 0.6688, 0.0687], ["S", 0.2765, 0.3356, 0.0107], ["S", 0.2772, 0.3343, 0.1275], ["Mo", 0.7766, 0.0018, 0.0692], ["S", 0.4431, 0.6684, 0.0106], ["S", 0.4459, 0.6696, 0.1271], ["Mo", 0.6092, 0.1678, 0.0688], ["S", 0.2761, 0.8344, 0.011], ["S", 0.2788, 0.8375, 0.1271], ["Mo", 0.7758, 0.5016, 0.0683], ["S", 0.4424, 0.1677, 0.0109], ["S", 0.4435, 0.1691, 0.1268], ["Mo", 0.9426, 0.8353, 0.0689], ["S", 0.6091, 0.5019, 0.0103], ["S", 0.6101, 0.5018, 0.1269], ["Mo", 0.9426, 0.3345, 0.069], ["S", 0.6103, 0.0015, 0.011], ["S", 0.6097, 0.0017, 0.1274], ["O", 0.8213, 0.9009, 0.3172], ["O", 0.9435, 0.6858, 0.8371], ["O", 0.5469, 0.4557, 0.3716], ["O", 0.2377, 0.3098, 0.7075], ["O", 0.791, 0.9793, 0.6269], ["O", 0.0113, 0.951, 0.8201], ["Si", 0.3695, 0.2459, 0.8004], ["B", 0.2139, 0.8037, 0.6461], ["O", 0.8505, 0.3672, 0.3323], ["O", 0.2337, 0.4668, 0.8726], ["B", 0.2133, 0.8445, 0.3517], ["O", 0.1467, 0.8011, 0.5297], ["O", 0.0666, 0.1937, 0.8858], ["O", 0.1511, 0.7753, 0.692], ["B", 0.0041, 0.9409, 0.641], ["O", 0.3016, 0.6392, 0.5386], ["Si", 0.5068, 0.3495, 0.4182], ["O", 0.7561, 0.8009, 0.8849], ["O", 0.7982, 0.3248, 0.6668], ["O", 0.7513, 0.0016, 0.4575], ["O", 0.7843, 0.5846, 0.2522], ["O", 0.5083, 0.7516, 0.6045], ["O", 0.8427, 0.4011, 0.8259], ["O", 0.9779, 0.195, 0.4706], ["O", 0.2637, 0.6166, 0.2673], ["O", 0.2261, 0.9158, 0.6193], ["B", 0.7305, 0.2636, 0.6227], ["O", 0.8957, 0.0857, 0.5485], ["Si", 0.0423, 0.8251, 0.8061], ["Si", 0.0779, 0.1781, 0.7036], ["O", 0.5191, 0.3751, 0.7842], ["O", 0.0723, 0.5717, 0.8782], ["B", 0.185, 0.5038, 0.2405], ["O", 0.6186, 0.423, 0.4643], ["Si", 0.4945, 0.4855, 0.3183], ["O", 0.9717, 0.8189, 0.664], ["O", 0.2392, 0.8748, 0.3029], ["O", 0.2969, 0.493, 0.4612], ["Si", 0.9443, 0.3533, 0.3764], ["Si", 0.3729, 0.7539, 0.5821], ["Si", 0.6003, 0.8925, 0.4332], ["O", 0.2641, 0.7215, 0.6283], ["O", 0.4971, 0.7685, 0.471], ["O", 0.7092, 0.3395, 0.2622], ["O", 0.086, 0.3672, 0.3528], ["B", 0.5829, 0.4623, 0.5079], ["Si", 0.918, 0.5409, 0.8618], ["O", 0.5893, 0.906, 0.3006], ["Si", 0.84, 0.2384, 0.7068], ["O", 0.0126, 0.7163, 0.456], ["Si", 0.4621, 0.053, 0.3834], ["O", 0.8145, 0.5179, 0.9078], ["Si", 0.2722, 0.9308, 0.5607], ["O", 0.742, 0.5285, 0.6334], ["O", 0.2334, 0.6855, 0.4473], ["O", 0.7416, 0.1514, 0.2865], ["B", 0.6866, 0.5841, 0.6648], ["O", 0.0306, 0.3213, 0.8078], ["O", 0.2462, 0.6322, 0.7985], ["O", 0.0321, 0.9092, 0.2733], ["O", 0.5287, 0.9839, 0.4186], ["O", 0.3855, 0.5309, 0.6469], ["O", 0.073, 0.1492, 0.3095], ["O", 0.5521, 0.4231, 0.2755], ["O", 0.9958, 0.7895, 0.749], ["O", 0.0756, 0.735, 0.2248], ["O", 0.2939, 0.9475, 0.3856], ["O", 0.9838, 0.4789, 0.4159], ["B", 0.4814, 0.836, 0.8715], ["Si", 0.2254, 0.6061, 0.8584], ["O", 0.9593, 0.9374, 0.5928], ["O", 0.9886, 0.2532, 0.6875], ["B", 0.6858, 0.4519, 0.2638], ["B", 0.2925, 0.0326, 0.8091], ["O", 0.0271, 0.5237, 0.7573], ["B", 0.0414, 0.7965, 0.7019], ["O", 0.6351, 0.6662, 0.6471], ["B", 0.1651, 0.0609, 0.5155], ["B", 0.0776, 0.8197, 0.4906], ["Si", 0.154, 0.3198, 0.3087], ["O", 0.5423, 0.9657, 0.8924], ["O", 0.3233, 0.3973, 0.3161], ["O", 0.1838, 0.5669, 0.1932], ["O", 0.0063, 0.0909, 0.7541], ["Si", 0.9256, 0.3689, 0.7819], ["Si", 0.0844, 0.6462, 0.4223], ["O", 0.4072, 0.9073, 0.5598], ["Si", 0.3338, 0.6483, 0.4794], ["Si", 0.9582, 0.0009, 0.2832], ["O", 0.3463, 0.7436, 0.8858], ["Si", 0.1462, 0.3162, 0.8451], ["O", 0.7948, 0.9286, 0.7955], ["O", 0.26, 0.2974, 0.8129], ["O", 0.6274, 0.8179, 0.3865], ["B", 0.5096, 0.6485, 0.6327], ["O", 0.2098, 0.8918, 0.8171], ["O", 0.078, 0.0696, 0.6637], ["Si", 0.1555, 0.882, 0.2551], ["O", 0.5664, 0.654, 0.3107], ["O", 0.4603, 0.4673, 0.5107], ["Si", 0.6905, 0.7924, 0.8302], ["O", 0.078, 0.9449, 0.4868], ["O", 0.4482, 0.5448, 0.7419], ["O", 0.2978, 0.1021, 0.7645], ["B", 0.6192, 0.0414, 0.3047], ["O", 0.6831, 0.5534, 0.7146], ["O", 0.3561, 0.3212, 0.4398], ["B", 0.7321, 0.0544, 0.6437], ["O", 0.9123, 0.0349, 0.2299], ["Si", 0.3211, 0.4802, 0.7022], ["B", 0.9362, 0.9899, 0.7886], ["O", 0.6967, 0.1282, 0.6115], ["O", 0.4985, 0.2048, 0.4038], ["O", 0.6979, 0.3306, 0.587], ["O", 0.7258, 0.0723, 0.6948], ["B", 0.8555, 0.1322, 0.4439], ["O", 0.5283, 0.0747, 0.3282], ["O", 0.8454, 0.2012, 0.403], ["O", 0.1323, 0.1629, 0.5224], ["B", 0.8803, 0.0015, 0.5877], ["B", 0.767, 0.2875, 0.2941], ["O", 0.3686, 0.137, 0.8442], ["O", 0.5471, 0.7962, 0.8371], ["O", 0.1123, 0.7151, 0.3671], ["O", 0.121, 0.3655, 0.2537], ["O", 0.2235, 0.5457, 0.7155], ["B", 0.0008, 0.1448, 0.5137], ["Si", 0.6531, 0.8173, 0.3272], ["O", 0.2725, 0.0092, 0.2208], ["O", 0.6668, 0.507, 0.5492], ["B", 0.7031, 0.4577, 0.5893], ["O", 0.2845, 0.0726, 0.5378], ["B", 0.1691, 0.5715, 0.7566], ["B", 0.3664, 0.4236, 0.4715], ["O", 0.6619, 0.6495, 0.8027], ["Si", 0.5802, 0.5326, 0.7607], ["H", 0.3573, 0.0755, 0.2377], ["H", 0.9112, 0.1216, 0.2279], ["H", 0.8796, 0.6044, 0.2461], ["H", 0.1287, 0.6903, 0.2139], ["H", 0.6371, 0.0274, 0.8817], ["H", 0.055, 0.102, 0.88], ["H", 0.782, 0.7323, 0.8941], ["H", 0.785, 0.4384, 0.9299]]}, "definitions": "The barrier for holes is the channel's valence edge less the insulator's, and that for electrons is the insulator's conduction edge less the channel's. By our own rule, the glass's valence edge passes over one filled level for every 20 anions, which in oxides usually puts it 0.2 to 0.7 eV under the highest, and with nitrogen can put it further. Its conduction edge passes over up to as many empty levels that are spread over fewer than ten atoms.", "run_times": ["r²SCAN and HSE06 on the channel in our DFT code, 2 runs (3 to 12 atoms): 8 to 30 s each on 16 vCPUs (AMD EPYC, Intel Xeon).", "melt, quench and vibrations of the glass with PET-MAD, 6 runs (121 atoms): 1,122 to 1,188 s each on 4 vCPUs (Intel Xeon).", "r²SCAN relaxation of the glass in our DFT code, 6 runs (121 atoms): 136 to 361 s each on 16 vCPUs (AMD EPYC, Intel Xeon).", "levels of the glass in our DFT code, once with HSE06 and twice with dielectric-dependent PBE0, 6 runs (121 atoms): 180 to 384 s each on 16 vCPUs (AMD EPYC, Intel Xeon).", "melt and quench of the film with PET-MAD, 16 runs (144 atoms): 897 to 1,609 s each on 4 vCPUs (AMD EPYC, Intel Xeon).", "relaxation of the sheet on the film with PET-MAD and D3, 16 runs (180 atoms): 294 to 1,223 s each on 4 vCPUs (AMD EPYC, Intel Xeon).", "r²SCAN+rVV10 relaxation of the stack in our DFT code, 16 runs (180 atoms): 64 to 187 s each on 16 vCPUs (AMD EPYC, Intel Xeon)."]}